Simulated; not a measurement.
{"formula": "YZr5O12", "space_group": "P1", "property": "band gap and magnetic moments under pressure", "method": {"name": "r²SCAN, from cells of slightly less and more volume with the shape and atoms relaxed, at 0 K", "program": "dft", "known_error": "In our tests of r²SCAN on nine mostly stiff crystals without moments, the gap's dE/d ln V was on average 1.0 eV from the measured one and its dE/dP 7 meV per GPa, though a soft crystal's error per GPa can be many times that, and those tests say nothing of a magnet's slopes."}, "notes": ["The remaining notes are on the crystal's structure and ground state.", "Where the moments lie on non-metals, the gap in r²SCAN can be far narrower than a hybrid functional's.", "r²SCAN can choose the wrong magnetic order, or give one to a crystal that really has none."], "caution": "Some of these results are doubtful; see the notes after them.", "structure": {"cell": {"a": 5.208, "b": 6.372, "c": 7.371, "alpha": 107.68, "beta": 90.59, "gamma": 113.01}, "sites": [["Y", "1a", 0, 0, 0], ["Zr", "1a", 0.0631, 0.0391, 0.5143], ["Zr", "1a", 0.346, 0.7063, 0.1787], ["Zr", "1a", 0.3553, 0.6761, 0.6393], ["Zr", "1a", 0.6889, 0.318, 0.839], ["Zr", "1a", 0.6961, 0.3375, 0.3588], ["O", "1a", 0.0029, 0.6427, 0.9738], ["O", "1a", 0.0753, 0.6946, 0.4027], ["O", "1a", 0.2668, 0.974, 0.7522], ["O", "1a", 0.2939, 0.0556, 0.2571], ["O", "1a", 0.3798, 0.399, 0.0015], ["O", "1a", 0.453, 0.3384, 0.6125], ["O", "1a", 0.5006, 0.5799, 0.3836], ["O", "1a", 0.532, 0.7352, 0.9198], ["O", "1a", 0.7491, 0.9858, 0.3006], ["O", "1a", 0.7742, 0.0038, 0.7105], ["O", "1a", 0.804, 0.2677, 0.0912], ["O", "1a", 0.9709, 0.3797, 0.5941]], "relaxed_in": "r²SCAN", "starting_structure": "a calculated one from the Alexandria database"}, "values": {"gap_slope_with_pressure_meV_per_GPa": -1.8, "gap_slope_with_log_volume_eV": 0.35, "least_direct_gap_slope_with_log_volume_eV": -0.5, "log_moment_slope_with_log_volume": 0.22, "hydrostatic_bulk_modulus_GPa": 193}, "ground_state": {"method": "r²SCAN", "program": "dft", "energy_above_hull_meV_per_atom": 87, "band_gap_eV": 0.99, "magnetic_order": "ferromagnetic"}, "notes_on_the_results": {"notes": ["With 2% less and more volume (steps of 0.02 in ln V), and the shape and atoms relaxed, in the same magnetic order, the pressure changes by +4.09 and −3.62 GPa, which is a bulk modulus of 193 GPa. Each 1% of volume changes a by 0.30%, b by 0.31% and c by 0.33%, and the angles too.", "The r²SCAN gap changes by −8 meV when squeezed and by +6 meV when stretched, so dE/d ln V is 0.35 eV and dE/dP is −1.8 meV per GPa.", "The least direct gap changes by +12 meV when squeezed and by −8 meV when stretched, so its dE/d ln V is −0.50 eV and its dE/dP is 2.6 meV per GPa.", "The integral of the spin density's size, which is 0.07 μB per atom, changes by −0.45% when squeezed and by +0.43% when stretched, so d ln m/d ln V is 0.22. The net moment doesn't change.", "A slope of under 1 eV in the volume is within the method's error, so even its sign is unsure.", "The remaining notes are on the crystal's structure and ground state.", "The crystal's relaxation began in space group C2 with 18 atoms in the primitive cell, and didn't keep that symmetry."]}, "run_times": {"this_property": ["r²SCAN relaxation in a fixed cell, 11 runs (72 atoms, 50 k-points, spin-polarised): from 3.7 min (1 step) to 17 min (8 steps) on 16 vCPUs, summing to 2.1 h.", "r²SCAN single point, 3 runs (18 atoms, spin-polarised): from 35 s (180 k-points) to 38 s (210 k-points) on 16 vCPUs (AMD EPYC), summing to 1.8 min.", "r²SCAN single point with band energies, 3 runs (18 atoms, bands at 96 k-points, spin-polarised): from 53 s to 55 s (both of those: 180 k-points) on 16 vCPUs (AMD EPYC), summing to 2.7 min.", "Together these used 35 vCPU-hours."]}}